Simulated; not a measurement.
{"material": "amorphous Hf₀.₇Nb₀.₃O₂.₁₅ on monolayer WS₂", "family": "amorphous insulators on monolayer channels", "design": {"channel": "WS2", "host": "Hf", "guest": "Nb", "share": 0.3, "nitrogen": 0}, "what": "one cell of amorphous Hf₀.₇Nb₀.₃O₂.₁₅", "formula": "Hf23Nb10O71", "method": "Quenched from the melt with the learned potential PET-MAD, which also gave the vibrations, and relaxed with its cell in r²SCAN (our DFT code). The gap with vibrations is from one snapshot, so its difference from the gap at rest is noisy. A gap is at Γ. It passes over one filled level for every 20 anions, and up to as many empty ones that are spread over fewer than ten atoms. The optical permittivity is from r²SCAN in VASP.", "check_against_measurements": {"summary": "This method failed its check, against 20 barriers for holes by photoemission on MoS₂ and WS₂ of one or more layers. A change of insulator was 1.31 eV off (root mean square), where 0.5 was allowed and predicting no change gives 1.28. The values were 1.0 eV off, and the worst, one each of TiO₂ and ZnO, 2.5 eV. Three changes of channel on silica were 0.95 eV off, against 0.57. Six conduction edges by internal photoemission were from 0.4 eV too low to 1.4 eV too high. These figures are from before hydrogen was tethered to the anions in the melt. The channel's gap, which the barrier for electrons subtracts, is unchecked, as are the density, the permittivity and the bonds.", "properties": {}}, "caveats": ["By our own rule, a cell is partly crystallised if its cations' strongest Bragg peak is over half a perfect crystal's. Glassy ones have 0.15 to 0.4 of it, and some lie between.", "The hybrid's gaps of these glasses can miss those of real films by about 2 eV either way. Silica's is 9.9 eV against a measured 8.9 (Afanas'ev and Stesmans, 2000)."], "quench_ps": 14.1, "partly_crystallised": false, "density_g_cm3": 7.253, "optical_permittivity_zz": 4.187, "gap_ev": {"r2scan": 4.141, "hse06": 5.226, "dielectric_dependent_pbe0": 5.894, "dielectric_dependent_pbe0_with_vibrations": 5.402}, "cations": {"Hf": {"anions_around": 6.435, "median_bond_angstrom": 2.112}, "Nb": {"anions_around": 5.3, "median_bond_angstrom": 1.95}}, "largest_force_left_ev_angstrom": 0.039, "structure_from_learned_potential": {"lattice_angstrom": [[11.197, 0.0, 0.0], [0.0, 11.197, 0.0], [0.0, 0.0, 11.197]], "sites_fractional": [["O", 0.3884, 0.1374, 0.8474], ["O", 0.8286, 0.5153, 0.0621], ["O", 0.7883, 0.8972, 0.4104], ["O", 0.3456, 0.1017, 0.6198], ["O", 0.6474, 0.5769, 0.4863], ["O", 0.9117, 0.2922, 0.9227], ["O", 0.319, 0.7435, 0.4412], ["O", 0.6773, 0.3543, 0.9809], ["Hf", 0.2078, 0.7637, 0.7946], ["O", 0.0355, 0.4416, 0.1413], ["Hf", 0.5451, 0.1538, 0.1714], ["O", 0.7988, 0.897, 0.8081], ["O", 0.8588, 0.3415, 0.2649], ["Nb", 0.3014, 0.2329, 0.9653], ["Nb", 0.4667, 0.5615, 0.7749], ["O", 0.9872, 0.311, 0.4448], ["Hf", 0.5792, 0.6381, 0.3339], ["O", 0.9861, 0.203, 0.122], ["O", 0.5084, 0.8318, 0.015], ["O", 0.6125, 0.6106, 0.7226], ["Hf", 0.0484, 0.3162, 0.274], ["Hf", 0.8186, 0.0349, 0.6855], ["Hf", 0.837, 0.3424, 0.0838], ["O", 0.6756, 0.3437, 0.4632], ["O", 0.2216, 0.3525, 0.051], ["O", 0.273, 0.0006, 0.3573], ["Hf", 0.2069, 0.0376, 0.1892], ["O", 0.4733, 0.9871, 0.4815], ["O", 0.4415, 0.5102, 0.3755], ["O", 0.3505, 0.0775, 0.0832], ["Hf", 0.7245, 0.9586, 0.9731], ["O", 0.8545, 0.1725, 0.5742], ["O", 0.2023, 0.4236, 0.3001], ["O", 0.4191, 0.2868, 0.5159], ["O", 0.1572, 0.1261, 0.9785], ["O", 0.4237, 0.2033, 0.3095], ["Hf", 0.2671, 0.5799, 0.4019], ["O", 0.1986, 0.8556, 0.6397], ["O", 0.5906, 0.3353, 0.2136], ["Hf", 0.7526, 0.5563, 0.6258], ["O", 0.0405, 0.8296, 0.8265], ["O", 0.1504, 0.6002, 0.7956], ["O", 0.4483, 0.2769, 0.0483], ["Nb", 0.6312, 0.97, 0.4014], ["Hf", 0.3889, 0.7081, 0.0596], ["Hf", 0.0316, 0.2365, 0.6036], ["Hf", 0.3907, 0.8608, 0.3354], ["O", 0.7532, 0.1641, 0.1273], ["O", 0.2084, 0.2889, 0.5817], ["O", 0.7507, 0.3969, 0.7019], ["Nb", 0.0907, 0.9238, 0.5363], ["O", 0.5564, 0.1912, 0.6894], ["Hf", 0.1698, 0.466, 0.6864], ["Nb", 0.8956, 0.7599, 0.8624], ["O", 0.565, 0.8063, 0.3973], ["O", 0.5772, 0.0549, 0.0107], ["O", 0.6676, 0.1306, 0.3522], ["O", 0.2634, 0.8586, 0.1803], ["O", 0.3726, 0.5139, 0.13], ["O", 0.5298, 0.9841, 0.2558], ["O", 0.1623, 0.5503, 0.534], ["O", 0.877, 0.6524, 0.5156], ["Nb", 0.997, 0.1523, 0.9222], ["Hf", 0.8016, 0.6714, 0.1214], ["O", 0.2026, 0.6522, 0.0439], ["O", 0.4398, 0.7198, 0.2294], ["O", 0.9461, 0.923, 0.609], ["O", 0.291, 0.8427, 0.9352], ["O", 0.1714, 0.6412, 0.2612], ["Hf", 0.8072, 0.2441, 0.4105], ["Nb", 0.8828, 0.7585, 0.3941], ["O", 0.9084, 0.1009, 0.3312], ["O", 0.0472, 0.9543, 0.1629], ["O", 0.1722, 0.1851, 0.2925], ["O", 0.9489, 0.7117, 0.2379], ["O", 0.4968, 0.9338, 0.7756], ["O", 0.5076, 0.3776, 0.8088], ["Nb", 0.8871, 0.0598, 0.1764], ["O", 0.8575, 0.6409, 0.7596], ["O", 0.3598, 0.4677, 0.6711], ["Hf", 0.4245, 0.9693, 0.9422], ["O", 0.7486, 0.7728, 0.9789], ["Nb", 0.5004, 0.037, 0.649], ["O", 0.668, 0.0013, 0.5849], ["O", 0.7823, 0.9296, 0.1465], ["O", 0.9946, 0.1192, 0.7566], ["O", 0.0179, 0.3792, 0.6979], ["O", 0.3749, 0.6945, 0.7542], ["Hf", 0.3839, 0.2797, 0.6973], ["Hf", 0.097, 0.7676, 0.1492], ["Nb", 0.1977, 0.499, 0.1388], ["Hf", 0.6702, 0.2909, 0.8103], ["O", 0.9021, 0.0285, 0.9795], ["Hf", 0.2918, 0.1679, 0.4457], ["O", 0.2523, 0.32, 0.8222], ["O", 0.6202, 0.5783, 0.1596], ["O", 0.4761, 0.5805, 0.9468], ["O", 0.1217, 0.0867, 0.518], ["O", 0.9641, 0.7232, 0.0214], ["Hf", 0.5199, 0.348, 0.3851], ["O", 0.0461, 0.8329, 0.4018], ["Hf", 0.5377, 0.4431, 0.0711], ["O", 0.7507, 0.6924, 0.2994], ["O", 0.7398, 0.119, 0.8246]]}, "structure_after_r2scan": {"lattice_angstrom": [[11.384, -0.311, -0.335], [-0.311, 11.181, 0.256], [-0.335, 0.256, 11.124]], "sites_fractional": [["O", 0.3734, 0.1444, 0.8519], ["O", 0.775, 0.5022, 0.0968], ["O", 0.7819, 0.8927, 0.4223], ["O", 0.3571, 0.0973, 0.6114], ["O", 0.6294, 0.5356, 0.461], ["O", 0.919, 0.2908, 0.9166], ["O", 0.3224, 0.7374, 0.4301], ["O", 0.6932, 0.3426, 0.9692], ["Hf", 0.1964, 0.7439, 0.8434], ["O", 0.0244, 0.4399, 0.1139], ["Hf", 0.536, 0.1597, 0.1838], ["O", 0.7856, 0.8951, 0.8133], ["O", 0.8749, 0.3398, 0.2597], ["Nb", 0.3066, 0.2514, 0.9751], ["Nb", 0.4712, 0.5555, 0.771], ["O", 0.0055, 0.2974, 0.4383], ["Hf", 0.5582, 0.6485, 0.3178], ["O", 0.0026, 0.1983, 0.1245], ["O", 0.5458, 0.8545, 0.9959], ["O", 0.5894, 0.6285, 0.6842], ["Hf", 0.0581, 0.3164, 0.2674], ["Hf", 0.8254, 0.0348, 0.6924], ["Hf", 0.8573, 0.3439, 0.076], ["O", 0.69, 0.3137, 0.4673], ["O", 0.2187, 0.352, 0.0568], ["O", 0.284, 0.0117, 0.3507], ["Hf", 0.1953, 0.0501, 0.1848], ["O", 0.4762, 0.9766, 0.4821], ["O", 0.429, 0.5161, 0.3526], ["O", 0.3576, 0.0942, 0.0949], ["Hf", 0.7017, 0.9495, 0.9718], ["O", 0.8682, 0.161, 0.5663], ["O", 0.2014, 0.4323, 0.2783], ["O", 0.4258, 0.3035, 0.5169], ["O", 0.1624, 0.1274, 0.9881], ["O", 0.4356, 0.2118, 0.3189], ["Hf", 0.2641, 0.5748, 0.3912], ["O", 0.1951, 0.843, 0.6833], ["O", 0.6014, 0.3435, 0.2257], ["Hf", 0.7314, 0.5589, 0.6182], ["O", 0.0359, 0.8165, 0.8589], ["O", 0.1412, 0.5905, 0.7827], ["O", 0.4597, 0.3002, 0.0441], ["Nb", 0.6284, 0.9654, 0.4066], ["Hf", 0.4465, 0.7, 0.0254], ["Hf", 0.0462, 0.2196, 0.5996], ["Hf", 0.3788, 0.8657, 0.3193], ["O", 0.778, 0.1735, 0.1199], ["O", 0.2216, 0.2781, 0.5903], ["O", 0.7539, 0.4042, 0.6975], ["Nb", 0.0857, 0.9093, 0.5737], ["O", 0.5531, 0.1931, 0.6906], ["Hf", 0.1738, 0.462, 0.6816], ["Nb", 0.8784, 0.7596, 0.8691], ["O", 0.5592, 0.8034, 0.3959], ["O", 0.5779, 0.0745, 0.0197], ["O", 0.6754, 0.1195, 0.3347], ["O", 0.237, 0.8752, 0.1849], ["O", 0.3474, 0.5467, 0.0826], ["O", 0.5186, 0.9847, 0.2572], ["O", 0.1594, 0.5326, 0.5171], ["O", 0.8591, 0.6465, 0.5217], ["Nb", 0.0001, 0.1527, 0.9284], ["Hf", 0.7901, 0.6737, 0.1333], ["O", 0.1545, 0.6658, 0.0211], ["O", 0.4319, 0.7422, 0.2031], ["O", 0.9404, 0.9099, 0.6351], ["O", 0.3204, 0.8395, 0.9583], ["O", 0.1658, 0.6421, 0.2441], ["Hf", 0.818, 0.2353, 0.4009], ["Nb", 0.8749, 0.7621, 0.4029], ["O", 0.9092, 0.0909, 0.3317], ["O", 0.0356, 0.9568, 0.1661], ["O", 0.1778, 0.1901, 0.2984], ["O", 0.9401, 0.7244, 0.2505], ["O", 0.4948, 0.9494, 0.7858], ["O", 0.5188, 0.382, 0.7893], ["Nb", 0.8849, 0.0554, 0.1749], ["O", 0.8323, 0.6435, 0.766], ["O", 0.3585, 0.4811, 0.6623], ["Hf", 0.4253, 0.9914, 0.9502], ["O", 0.7404, 0.7647, 0.981], ["Nb", 0.5085, 0.0359, 0.6449], ["O", 0.6702, 0.008, 0.5849], ["O", 0.7703, 0.9263, 0.1448], ["O", 0.9973, 0.1113, 0.7637], ["O", 0.0337, 0.3558, 0.6966], ["O", 0.371, 0.6664, 0.8352], ["Hf", 0.3832, 0.2748, 0.6964], ["Hf", 0.0826, 0.7712, 0.1471], ["Nb", 0.1893, 0.5166, 0.1133], ["Hf", 0.676, 0.2868, 0.8012], ["O", 0.8983, 0.0303, 0.9794], ["Hf", 0.3044, 0.1696, 0.4397], ["O", 0.2721, 0.3399, 0.8265], ["O", 0.5936, 0.6121, 0.1441], ["O", 0.5367, 0.5625, 0.9367], ["O", 0.1281, 0.067, 0.5326], ["O", 0.9375, 0.7032, 0.0332], ["Hf", 0.5389, 0.3679, 0.3978], ["O", 0.0401, 0.8232, 0.4362], ["Hf", 0.5929, 0.4414, 0.0673], ["O", 0.7383, 0.6932, 0.3055], ["O", 0.7398, 0.1186, 0.8151]]}, "run_times": ["r²SCAN and HSE06 on the channel in our DFT code, 2 runs (3 to 12 atoms): 22 to 28 s each on 16 vCPUs (AMD EPYC, Intel Xeon).", "melt, quench and vibrations of the glass with PET-MAD, 6 runs (104 atoms): 2,087 to 2,902 s each on 4 vCPUs (AMD EPYC).", "r²SCAN relaxation of the glass in our DFT code, 6 runs (104 atoms): 132 to 905 s each on 16 vCPUs (AMD EPYC, Intel Xeon).", "levels of the glass in our DFT code, once with HSE06 and twice with dielectric-dependent PBE0, 6 runs (104 atoms): 396 to 592 s each on 16 vCPUs (AMD EPYC, Intel Xeon).", "melt and quench of the film with PET-MAD, 16 runs (119 atoms): 1,606 to 1,951 s each on 4 vCPUs (AMD EPYC).", "relaxation of the sheet on the film with PET-MAD and D3, 16 runs (155 atoms): 489 to 597 s each on 4 vCPUs (AMD EPYC).", "r²SCAN+rVV10 relaxation of the stack in our DFT code, 16 runs (155 atoms): 74 to 277 s each on 16 vCPUs (AMD EPYC, Intel Xeon)."]}